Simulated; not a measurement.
{"material": "amorphous Si₆₂Ba₃₈ oxide", "nominal_atomic_percent": {"Ba": 14.5, "O": 61.83, "Si": 23.66}, "how_its_cells_were_made": "The learned potential PET-MAD-S 1.6 cooled 6 melts of about 101 atoms (starting temperature 3800 to 4400 K) at 85 to 96 K/ps, with its pressure corrected to DFT's, to 45% of their starting temperature, and then to 300 K in a few ps. VASP, in r²SCAN+rVV10 without spin, then relaxed each glass's atoms and volume at 0 K. Springs kept the hot anions from pairing. So fast a quench leaves more disorder than a real glass has, and the composition may really crystallise or unmix.", "cell": "Number 1 of 6. One cell's values scatter about the glass's.", "atoms_in_the_cell": {"Ba": 15, "O": 63, "Si": 24}, "structure": {"method": "A learned potential's quench, last relaxed in r²SCAN+rVV10 by our DFT code.", "cubic_cell_side_angstrom": 11.671, "positions_angstrom": {"Ba": [[10.08, 1.75, 1.13], [0.99, 1.93, 4.38], [5.66, 8.72, 5.8], [7.9, 3.7, 4.18], [1.83, 4.18, 11.09], [3.84, 0.57, 10.49], [5.85, 7.0, 9.91], [8.75, 7.49, 3.53], [4.79, 0.96, 6.24], [3.52, 5.17, 4.62], [2.12, 8.96, 8.73], [1.48, 9.44, 4.47], [6.97, 3.54, 11.15], [9.33, 9.07, 8.24], [7.13, 9.91, 0.59]], "O": [[8.69, 11.65, 7.68], [2.95, 6.36, 9.38], [8.17, 8.03, 6.06], [9.85, 10.11, 1.46], [2.42, 10.01, 11.05], [3.67, 7.93, 4.12], [8.45, 10.96, 10.19], [10.68, 9.3, 3.86], [11.31, 4.18, 0.66], [11.63, 6.12, 5.18], [10.61, 1.73, 9.85], [1.75, 10.9, 6.63], [8.32, 7.91, 10.74], [10.62, 5.6, 2.89], [4.53, 7.22, 1.64], [6.27, 0.03, 8.79], [8.77, 1.02, 5.24], [11.27, 11.33, 11.31], [4.17, 4.73, 2.0], [10.97, 0.14, 6.42], [0.03, 7.99, 7.15], [4.24, 5.25, 7.28], [9.55, 4.09, 9.31], [1.39, 1.55, 10.64], [10.48, 6.47, 9.93], [11.26, 5.37, 7.7], [4.16, 2.93, 0.03], [10.93, 0.26, 3.08], [6.29, 5.83, 3.18], [2.84, 2.94, 6.0], [10.65, 3.52, 4.47], [2.14, 4.03, 8.38], [9.78, 6.5, 0.78], [3.25, 9.38, 1.99], [4.36, 10.11, 7.9], [6.21, 4.53, 8.9], [8.86, 4.05, 1.54], [8.51, 10.71, 3.49], [2.48, 0.05, 1.39], [8.76, 5.6, 5.39], [1.95, 6.22, 6.88], [0.75, 9.68, 1.38], [3.36, 2.24, 2.52], [10.83, 8.66, 11.15], [0.36, 11.36, 8.85], [6.02, 3.51, 6.28], [1.3, 4.44, 3.66], [5.03, 0.33, 1.85], [3.22, 0.06, 4.0], [5.34, 9.82, 10.41], [7.47, 0.97, 0.98], [6.16, 5.65, 0.42], [1.0, 1.79, 7.4], [6.51, 6.11, 6.8], [9.76, 2.33, 7.34], [5.82, 9.11, 2.96], [3.5, 1.75, 8.3], [6.73, 9.02, 8.3], [8.78, 6.31, 8.01], [8.11, 1.87, 9.35], [5.89, 2.81, 2.04], [6.73, 10.98, 5.56], [6.85, 1.09, 3.63]], "Si": [[4.39, 8.43, 2.74], [4.34, 3.18, 1.59], [0.31, 6.48, 6.71], [9.55, 0.88, 6.64], [11.48, 4.85, 4.09], [0.7, 0.19, 7.3], [7.68, 11.66, 4.52], [11.11, 9.93, 0.45], [6.37, 1.24, 2.08], [5.44, 5.88, 1.83], [0.19, 0.67, 10.15], [10.16, 5.0, 1.41], [2.28, 10.13, 0.94], [2.84, 5.48, 8.06], [5.67, 10.09, 8.85], [3.52, 0.56, 2.54], [9.56, 2.53, 8.93], [10.02, 5.54, 8.7], [8.08, 6.49, 6.5], [2.43, 2.63, 7.52], [7.86, 0.24, 9.1], [9.76, 7.38, 11.11], [10.12, 10.56, 3.09], [5.82, 4.67, 7.36]]}}, "density": {"method": "The volume that VASP's r²SCAN+rVV10 gave after the learned potential's quench.", "known_error": "It was 4% from the measured density (root mean square) in 45 oxide glasses and dense films.", "g_per_cm3": 3.91}, "thermal_conductivity": {"method": "Calculated by the harmonic theory of Allen and Feldman, in r²SCAN+rVV10 without spin, by our plane-wave PAW DFT code. That relaxed the cell's atoms again at its volume, to 0.003 eV/Å, and found its force constants by perturbation theory, at 500 eV and Γ. They were interpolated to 4×4×4 wavevectors, with the long-ranged forces of the Born charges. A mode's diffusivity sums its couplings to the others by the heat flux, and we gave that sum's delta function a Gaussian's standard deviation of 1.2 meV, which is four spacings of the lower half of the modes. The modes have Bose–Einstein statistics, and the structure is frozen at every temperature. Anharmonicity, the long free paths of sound waves, any electrons' heat and a film's interfaces are left out.", "known_error": "It usually reads low, and it failed its check on films. For about 55 bulk oxide glasses at room temperature, it gave a median 0.8 of the measured value, and 0.65 to 1.1 for eight in ten. About a quarter of those were measured as diffusivities, which we multiplied by our own heat capacities. For 19 oxide and nitride films the median was 0.8 too, but that range was 0.5 to 1.6, and it predicted the changes between one laboratory's films no better than assuming none. In–Zn and In–Ga–Zn oxides read 0.45 to 0.75, and no oxide of Hf or Zr could be checked. Other temperatures are nearly unchecked, and the cold values can be much lower still, as Si₃N₄'s was at 100 K.", "at_300_k_w_per_m_k": 0.552, "along_x_y_and_z_at_300_k_w_per_m_k": [0.57, 0.549, 0.538], "by_temperature_w_per_m_k": {"100 K": 0.312, "150 K": 0.404, "200 K": 0.469, "250 K": 0.516, "300 K": 0.552, "400 K": 0.601, "500 K": 0.633, "600 K": 0.653}}, "dielectric_response": {"method": "Perturbation theory in r²SCAN+rVV10 by our DFT code, on a shifted 2×2×2 mesh, with the ions' part from the harmonic modes at Γ. One soft mode can dominate that part in a cell.", "known_error": "These weren't themselves checked against measurements. In 356 oxide cells both constants were a median 2% above those of a method in VASP, whose static constant erred by about 25% against measured oxides. That one was 1.6 to 1.8 times too high for five of nine films with much La or Zr, and only 0.4 to 0.6 of the four highest measured constants, those of Nb₂O₅, SrTa₂O₆, LaLuO₃ and a bismuth borate.", "electronic_dielectric_constant": 2.72, "static_dielectric_constant": 9.39, "mean_born_charges_e": {"Ba": 2.63, "O": -1.8, "Si": 3.09}}, "run_times": ["r²SCAN+rVV10 relaxation, perturbation theory with a field and Allen–Feldman sums in our DFT code (102 atoms): 553 s on 16 vCPUs (AMD EPYC)."]}